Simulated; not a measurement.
{"formula": "Ba2VF8", "space_group": "C2/m", "property": "refractive index and optical absorption", "method": {"name": "r²SCAN+U by independent particles, moved to HSE06's gap, without excitons, local fields, phonons or spin–orbit coupling", "program": "dft", "known_error": "We have no test on magnets, and in our tests on 54 other crystals with direct gaps over 1.2 eV, it missed the refractive index measured below the gap by 3% on average."}, "notes": ["The onsets share the error of HSE06's gap. In our tests on 44 magnetic insulators of 3d metals, HSE06 missed the measured gap, mostly an edge of absorption, by 0.7 eV on average, and was usually too wide.", "Coordinates of k are in the reciprocal axes of the conventional cell.", "The remaining notes are on the crystal's structure and ground state.", "In our tests on five chlorides and bromides, the gap in r²SCAN with a U was up to 1.5 eV too narrow. We have tested no fluoride, whose gap may be several eV too narrow.", "r²SCAN+U can choose the wrong magnetic order, or give one to a crystal that really has none.", "A U can give moments to a compound with one d electron that really has none, as it does the metal SrVO₃, and VO₂, whose ions really pair."], "caution": "Some of these results are doubtful; see the notes after them.", "values": {"refractive_index_at_long_wavelengths": 1.57, "electronic_permittivity": 2.48, "refractive_index_at_589_nm": 1.59, "refractive_index_at_589_nm_by_polarisation": {"at 24° from c": 1.57, "along b": 1.6, "at 64° from a": 1.6}, "birefringence_at_long_wavelengths": 0.027, "birefringence_at_589_nm": 0.029, "abbe_number": 56, "onset_of_direct_absorption_at_1_per_μm_eV": 5.56, "onset_above_band_gap_eV": 2.3, "onset_of_direct_absorption_at_10_per_μm_eV": 6.23, "direct_absorption_at_589_nm_per_μm": 0, "efficiency_of_an_ideal_solar_cell_0.5_μm_thick_by_direct_absorption_percent": 0.1}, "structure": {"cell": {"a": 6.351, "b": 14.874, "c": 4.702, "beta": 130.08}, "sites": [["Ba", "4g", 0, 0.3384, 0], ["V", "2a", 0, 0, 0], ["F", "4h", 0, 0.2401, 0.5], ["F", "4i", 0.2278, 0, 0.8776], ["F", "8j", 0.2219, 0.0884, 0.3362]], "relaxed_in": "r²SCAN+U (U = 1 eV on V)", "starting_structure": "a calculated one from the Alexandria database"}, "ground_state": {"method": "r²SCAN+U", "program": "dft", "energy_above_hull_meV_per_atom": 24, "magnetic_order": "ferromagnetic", "kind_of_order_is_decided_in_this_method": false}, "notes_on_the_results": {"notes": ["Every transition is moved up by 1.92 eV, which makes the least direct gap 3.27 eV, as in HSE06. That is also its band gap.", "The transition across r²SCAN+U's least direct gap, at the zone-boundary point k = (0, 1, 0), is forbidden or nearly so: its Kane energy 2|p|²/m is under 0.01 eV. No transition at that point up to 3.0 eV higher has a mean Kane energy of 1 eV.", "Direct absorption that is under 1 per μm, but can still matter in a thick piece, begins at the least direct gap of 3.27 eV.", "Some polarisation reaches 1 per μm at 5.53 eV, and at 5.63 eV all of them do, a spread of 0.09 eV. The first polarisation lies along b and the last at 17° from a, 90° apart.", "Up to 10 eV, the mean ε₂, smoothed by 0.1 eV, has peaks of 1.4 at 7.2 eV, 1.2 at 7.9 eV and 1.6 at 9.8 eV.", "The shift exceeds the gap that it corrects, so the strength of the absorption near the edge is uncertain. Where that absorption is strong, the index is uncertain too, even at long wavelengths. In a magnet one shift for all transitions is crude, and those within an ion's own shell, which colour many such crystals, are missing.", "The remaining notes are on the crystal's structure and ground state.", "The magnetic order is undecided, since the lowest states are too close to rank with confidence.", "The gap depends on the order: in r²SCAN+U and on the same k-points, another state, with opposed spins and no net moment, has a gap that is 0.16 eV wider."]}, "run_times": {"this_property": ["HSE06 single point with band energies (11 atoms, 48 k-points, bands at 3 k-points, spin-polarised): 31 s on 16 vCPUs (AMD EPYC).", "r²SCAN+U single point with independent-particle optics (11 atoms, 216 k-points, 96 bands, k·p interpolation between the k-points, spin-polarised): 39 s on 16 vCPUs (AMD EPYC).", "r²SCAN+U single point with independent-particle optics (11 atoms, 216 k-points, 1 k-point for the optics, 30 empty bands, spin-polarised): 24 s on 16 vCPUs (AMD EPYC).", "Together these used 25 vCPU-minutes."]}}